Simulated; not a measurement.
{"formula": "ZnMnSe2", "space_group": "P3m1", "property": "a calculation that gave no result", "of": {"calculation": "magnetocrystalline anisotropy", "settings": {"functional": "r2SCAN", "self-consistent": false}}, "method": {"name": "magnetocrystalline anisotropy, for the crystal as relaxed in r²SCAN", "program": "dft"}, "notes": ["The remaining notes are on the crystal's structure and ground state.", "r²SCAN can choose the wrong magnetic order, or give one to a crystal that really has none."], "caution": "The crystal's structure or ground state is in some doubt; see the notes after the results.", "structure": {"cell": {"a": 4.05, "c": 6.728}, "sites": [["Zn", "1a", 0, 0, 0], ["Mn", "1b", "1/3", "2/3", 0.4983], ["Se", "1a", 0, 0, 0.6341], ["Se", "1b", "1/3", "2/3", 0.1205]], "relaxed_in": "r²SCAN", "starting_structure": "a calculated one from the Alexandria database"}, "ground_state": {"method": "r²SCAN", "program": "dft", "energy_above_hull_meV_per_atom": 15, "magnetic_order": "antiferromagnetic"}, "notes_on_the_results": {"notes": ["The anisotropy is not settled, since spin–orbit coupling cants the spins or mixes the levels too strongly for second variation to hold. Second variation gives K = 22.11 MJ/m³, which isn't given as a value. Spin–orbit coupling is added to the collinear state by second variation. In r²SCAN the spin moments within atomic spheres are Mn ±4.24 μB. Without spin–orbit coupling, and on a rough k-mesh, the gap is about 1.9 eV. The finest k-mesh has 288 points, with 207 empty bands and a smearing of 0.05 eV.", "The remaining notes are on the crystal's structure and ground state.", "A non-collinear magnetic order, of which none was calculated, is likely to be lower.", "In its magnetic order, a distortion shifts atoms by up to 0.02 Å, which is averaged out in the structure that is given.", "Without a U, the gap in r²SCAN of a compound with moments on an open d shell can be several times too narrow."]}, "run_times": {"this_calculation": ["r²SCAN single point with force-theorem magnetic anisotropy, 2 runs (16 atoms, 36 k-points, spin-polarised): 85 s and 6.6 min (288-point k-mesh for the non-self-consistent bands) on 16 vCPUs (AMD EPYC).", "pymatgen, Ewald sums of magnetic dipoles: 1 s on 4 vCPUs (AMD EPYC).", "Together these used 2.1 vCPU-hours."]}}